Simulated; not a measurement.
{"property": "core-level binding energies and their shifts (XPS)", "surface": "hydroxylated hexagonal La₂O₃(0001), with 10.0 OH per nm²", "species": "What this step leaves on the surface.", "step": "Co-reactant's ligand exchange, on hydroxylated hexagonal La₂O₃(0001), with 10.0 OH per nm²: first AlMe₃ monomer binds at O–H and loses Me as CH₄; and in this step H₂O replaces the grafted group's Me with OH, releasing CH₄", "equation": "O–AlMe₂* + H₂O → O–AlMe(OH)* + CH₄", "notation": "A star marks what is bound to the surface. The atoms before a grafted atom count the surface's hydrogens that its ligands have taken, and it may be bonded to more. Me is methyl.", "molecules": ["AlMe₃, trimethylaluminium (TMA)", "H₂O, water", "CH₄, methane"], "structure_from": "r²SCAN+rVV10 in our DFT code relaxed it, after a search with a learned potential. In that functional the step's energy is -1.98 eV, where a negative one is downhill. That doesn't show that the step occurs, and the product may have lower forms.", "series": ["Core levels after a step on several surfaces: first AlMe₃ monomer binds at X–H and loses Me as CH₄; and in this step H₂O replaces the grafted group's Me with OH, releasing CH₄, changing the surface", "Core levels after a step on hydroxylated hexagonal La₂O₃(0001), with 10.0 OH per nm²: first AlL₃ binds at O–H and loses L as HL; and in this step H₂O replaces the grafted group's L with OH, releasing HL, changing the ligand L", "Core levels after a step on hydroxylated hexagonal La₂O₃(0001), with 10.0 OH per nm²: first a precursor of Al binds at O–H and loses Me as CH₄; and in this step H₂O replaces the grafted group's Me with OH, releasing CH₄, changing the rest of the precursor"], "slab": "The slab was cut from the bulk crystal, with 2 layers of five planes, of which the lowest is held. Water was split on it, at places that were sought with the learned potential PET-MAD and ranked in r²SCAN+rVV10. Its top layer is an oxyhydroxide, with one OH in twelve buried. Its back is bare and relaxed. Here its cell has 61 O, 36 La, 15 H, Al and C in all, on 1.20 nm², which makes 0.83 of the added species per nm². The ending has many forms. This is the lowest that a search found in this cell, and an adsorbate may bring about a lower one. The clean face is metastable, as a rearranged form of a slab of 108 atoms lies about 0.2 eV lower in r²SCAN+rVV10.", "definition": "A binding energy is the energy that takes one electron out of that atom's core shell, with the other electrons relaxed and the nuclei held, as in the main line of an X-ray photoelectron spectrum (XPS). It counts from the clean face's vacuum level, with the substrate's own lines held where they are on the clean face, as spectra are aligned in practice. A measured spectrum counts from the sample's Fermi level, and so lies several eV lower, so it's the distances between the lines here, the substrate's included, that compare with one. A shift is this line less the other, so that a positive one is a higher binding energy. Its initial-state part is the change in the depth of the shell's Kohn–Sham level without a hole, and its final-state part is the rest, which is negative where the hole is better screened. Satellites, multiplets and vibrations are left out.", "method": "Plane-wave PAW DFT in VASP 6.6.1, in r²SCAN, HSE06 and PBEsol, all on that one structure, with a cutoff of 450 eV, real-space projectors, Gaussian smearing of 0.05 eV, the Γ point, and the Coulomb kernel cut off across the vacuum. The PAW files are O, La, H, Al_GW and C. Each energy is the difference of two self-consistent total energies, with and without the hole (ΔSCF). The hole is spherical and has no spin, and the rest of the core is frozen. The runs have no spin. The electron leaves the slab. Our own classical correction turns the thin slab, with a hole in every cell, into a thick solid with one hole. It treats the hole as a charge in a layered dielectric (after Komsa and Pasquarello, Phys. Rev. Lett. 110, 095505, 2013), whose permittivity is the slab's own answer to a field in r²SCAN. With a hole the bands' fillings are held, with few or no empty bands, so VASP's warnings of too few bands and of their order are expected. The energy is minimised until a step gains under 3 meV, or for at most 16 steps (twice, if those still gain over 30), in PBEsol from the ground state's orbitals, and then in each other functional from the last one's. That aims at the state which grows out of the ground state, though where the hole pulls an empty level down, electrons can drift into it. Charges are Bader's, from critic2, and count the hole's own. They're only a rough guide to a shift, since a hole makes its atom's basin swell, and the border between two atoms of one element moves easily. So a species' gain of Bader electrons overstates what the hole draws from the slab, most of all where its atom is bonded to the surface. A bond here is a distance within about 0.4 Å of the sum of two covalent radii. For H that is 0.3 Å, so a line's fragment may be named without an H that bridges to the surface.", "scale": "The calculation gives only differences, so each functional is made to match one measured line of each element, which no shift depends on: Al 2p3/2 at 72.7 eV from the Fermi level in aluminium (as given by Preobrajenski et al., 2021), with HSE06 made to match r²SCAN on AlCl3 gas instead; O 1s at 539.9 eV in H2O gas (as given by Ozaki et al., 2016); C 1s at 290.84 eV in CH4 gas (as given by Wang and Chong, 2025). ", "known_errors": "Our lab check was on OH, water and small molecules on oxides, half of them on TiO₂. r²SCAN missed 14 measured shifts between two lines of one element in one sample by 0.30 eV on average, or 11% of their mean size (HSE06 by 0.31 eV and PBEsol by 0.29 eV), and by 1.1 at most, and had the right sign in 14 of the 14 of 0.2 eV or more. It missed 4 distances between lines of unlike elements by 0.34 eV on average, or 0.16% (HSE06 by 0.26 eV and PBEsol by 0.53 eV), and by 0.5 at most. That met our own marks. It had no case like this one, with such a species on this sort of substrate, so these values' errors may be larger. The scale of Al is set in a metallic crystal, and carries over to other materials less well. On such scales r²SCAN's binding energies of gases were off from measurements by -0.1 to +0.1 eV for Sn, -1.2 to -0.3 eV for Ti, -1.1 to -0.3 eV for Cr, +0.3 to +0.4 eV for Fe and +0.2 to +0.9 eV for Co (at most 0.3%), and no other element was tested. A distance between such a line and another element's has that error too, and shifts between like compounds should be surer. On the molecules by which we chose the PAW files, r²SCAN's shifts differed on average from those of all-electron PySCF, whose whole core relaxes, by 0.15 eV for Al (6%; 6 molecules; 0.09 eV in the final-state part alone), 0.03 eV for O (2%; 8 molecules; 0.05 eV in the final-state part alone) and 0.05 eV for C (1%; 10 molecules; 0.03 eV in the final-state part alone). In tests on a few insulators and semiconductors, a line moved by 0.03 eV on average and 0.16 at most with the holes twice as far apart, at the same coverage (21 holes, in PBEsol); by 0.03 eV on average and 0.10 at most with a thicker slab (9 holes, in PBEsol); by 0.01 eV on average and 0.08 at most with a finer k-mesh (15 holes, in PBEsol); by 0.03 eV on average and 0.13 at most with a cutoff of 600 eV and exact projectors (9 holes, in r²SCAN). Between our thin slabs of one compound, the distance of the substrate's own lines from each other varies by up to about 0.4 eV (0.7 in SrTiO₃). No shift of a surface species from a free molecule was checked against measurements, and such a one also has the error of the face's vacuum level. The lines are for this coverage, and include the field of the species in the other cells. In three PBEsol tests outside metals, a quarter of the coverage moved a line by 0.14 to 0.37 eV, or 14 to 27% of the species' change to the vacuum level. A line also depends on its structure: bonds 0.02 Å shorter moved one molecule's Hf 4f by 0.22 eV.", "not_calculated": "La's line, which charge transfer splits in two.", "substrate": {"about": "Its own lines are of a hole on one atom near the clean slab's middle, which is only 6 Å under its outermost atoms, moved by their initial-state shifts to the mean of that element's atoms there.", "doubt": "The energy of the hole in O was slow to settle, so such a line, and the shifts from it, are less sure.", "binding_energy_eV": {"O 1s": {"r²SCAN": 532.08, "HSE06": 532.0, "PBEsol": 532.34}}, "standard_deviation_of_those_atoms'_levels_in_r²SCAN_eV": {"O": 0.11}, "electronic_permittivity_in_the_slab's_middle_in_r²SCAN": 4.2, "change_of_the_vacuum_level_from_the_clean_face's_in_r²SCAN_eV": 0.35}, "lines": [{"line": "Al 2p3/2", "atom": "Al1", "which_is": "Al in CH4AlO, bonded to O and C, and to 2 O of the surface", "atoms_like_it_with_itself": 1, "bond_lengths_ang": {"O": [1.79], "C": [1.97], "surface O": [1.76, 1.8]}, "height_over_the_clean_face's_outermost_heavy_atom_ang": 0.8, "doubt": "Its energy was slow to settle, as La₂O₃'s is without a hole too, and so is a little less sure.", "binding_energy_eV": {"r²SCAN": 77.0, "HSE06": 76.95, "PBEsol": 76.87}, "shifts": [{"from": "free AlMe3's Al bonded to 3 C", "eV": {"r²SCAN": -2.34, "HSE06": -2.35, "PBEsol": -2.45}, "initial-state_part_in_r²SCAN_eV": -1.2, "final-state_part_in_r²SCAN_eV": -1.14}], "in_r²SCAN": {"bader_charge_without_and_with_the_hole_e": [2.41, 2.74], "species'_gain_of_bader_electrons_with_the_hole": 0.31, "correction_for_the_hole's_images_already_included_eV": 3.18}}, {"line": "O 1s", "atom": "O2", "which_is": "O in CH4AlO, bonded to H and Al, and to La of the surface", "atoms_like_it_with_itself": 1, "bond_lengths_ang": {"H": [0.96], "Al": [1.79], "surface La": [2.83]}, "hydrogen_bonds": ["accepted from O, 2.17 Å from the H", "accepted from O, 2.04 Å from the H"], "height_over_the_clean_face's_outermost_heavy_atom_ang": 1.0, "doubt": "Its energy was slow to settle, as La₂O₃'s is without a hole too, and so is a little less sure.", "binding_energy_eV": {"r²SCAN": 535.92, "HSE06": 535.87, "PBEsol": 535.91}, "shifts": [{"from": "the substrate's own line", "eV": {"r²SCAN": 3.83, "HSE06": 3.87, "PBEsol": 3.57}, "initial-state_part_in_r²SCAN_eV": 1.8, "final-state_part_in_r²SCAN_eV": 2.03}, {"from": "free H2O's O bonded to 2 H", "eV": {"r²SCAN": -3.98, "HSE06": -4.03, "PBEsol": -3.99}, "initial-state_part_in_r²SCAN_eV": -1.31, "final-state_part_in_r²SCAN_eV": -2.67}], "in_r²SCAN": {"bader_charge_without_and_with_the_hole_e": [-1.43, -0.84], "species'_gain_of_bader_electrons_with_the_hole": 0.15, "correction_for_the_hole's_images_already_included_eV": 3.2}}, {"line": "C 1s", "atom": "C3", "which_is": "C in CH4AlO, bonded to 3 H and Al", "atoms_like_it_with_itself": 1, "bond_lengths_ang": {"H": [1.1, 1.1, 1.1], "Al": [1.97]}, "height_over_the_clean_face's_outermost_heavy_atom_ang": 2.4, "doubt": "Its energy was slow to settle, as La₂O₃'s is without a hole too, and so is a little less sure.", "binding_energy_eV": {"r²SCAN": 287.78, "HSE06": 287.84, "PBEsol": 287.85}, "shifts": [{"from": "free AlMe3's C bonded to 3 H and Al", "eV": {"r²SCAN": -1.67, "HSE06": -1.64, "PBEsol": -1.7}, "initial-state_part_in_r²SCAN_eV": -0.74, "final-state_part_in_r²SCAN_eV": -0.93}], "in_r²SCAN": {"bader_charge_without_and_with_the_hole_e": [-0.69, -1.35], "species'_gain_of_bader_electrons_with_the_hole": 0.12, "correction_for_the_hole's_images_already_included_eV": 3.47}}, {"line": "O 1s", "atom": "O4", "which_is": "surface O bonded to H and 2 La, and to Al of the species", "atoms_like_it_with_itself": 1, "bond_lengths_ang": {"H": [0.98], "La": [2.59, 2.82], "species Al": [1.8]}, "hydrogen_bonds": ["donated to O, 1.87 Å from the H"], "height_over_the_clean_face's_outermost_heavy_atom_ang": 0.1, "doubt": "Its energy was slow to settle, as La₂O₃'s is without a hole too, and so is a little less sure.", "binding_energy_eV": {"r²SCAN": 535.28, "HSE06": 535.23, "PBEsol": 535.25}, "shifts": [{"from": "the substrate's own line", "eV": {"r²SCAN": 3.2, "HSE06": 3.22, "PBEsol": 2.92}, "initial-state_part_in_r²SCAN_eV": 1.63, "final-state_part_in_r²SCAN_eV": 1.57}], "in_r²SCAN": {"bader_charge_without_and_with_the_hole_e": [-1.49, -0.89], "correction_for_the_hole's_images_already_included_eV": 3.06}}, {"line": "O 1s", "atom": "O5", "which_is": "surface O bonded to 3 La, and to Al of the species", "atoms_like_it_with_itself": 1, "bond_lengths_ang": {"La": [2.48, 2.53, 2.59], "species Al": [1.76]}, "height_over_the_clean_face's_outermost_heavy_atom_ang": -0.8, "doubt": "Its energy was slow to settle, as La₂O₃'s is without a hole too, and so is a little less sure.", "binding_energy_eV": {"r²SCAN": 532.87, "HSE06": 532.83, "PBEsol": 533.03}, "shifts": [{"from": "the substrate's own line", "eV": {"r²SCAN": 0.78, "HSE06": 0.82, "PBEsol": 0.69}, "initial-state_part_in_r²SCAN_eV": 0.13, "final-state_part_in_r²SCAN_eV": 0.65}], "in_r²SCAN": {"bader_charge_without_and_with_the_hole_e": [-1.52, -0.89], "correction_for_the_hole's_images_already_included_eV": 2.96}}], "agreement_of_the_functionals": {"shifts_whose_sign_they_agree_on": 6, "shifts_whose_sign_they_disagree_on": 0, "their_mean_span": "0.16 eV, or 6% of the shifts' mean size"}, "clean_face's_top_atoms'_binding_energies_in_r²SCAN_eV": ["O bonded to H and 2 La, 0.0 Å deep: 534.17", "O bonded to H and 3 La, 0.3 Å deep: 534.66", "O bonded to 4 La, 2.4 Å deep: 532.16", "O bonded to 6 La, 3.3 Å deep: 531.82", "O bonded to 5 La, 3.2 Å deep: 531.90"], "structure": {"about": "In Å, with z along the outward normal. The atoms with lines are numbered, and the rest of the species and the slab's nearest atoms follow.", "cell_ang": [[11.786, 0.0, 0.0], [-5.893, 10.207, 0.0], [0.0, 0.0, 25.0]], "atoms": ["Al1 0.00 0.00 0.00", "O2 0.35 1.74 0.24", "C3 0.34 -1.11 1.59", "O4 -1.68 -0.04 -0.64", "O5 0.78 -0.36 -1.53", "H 0.08 -0.58 2.51", "H 1.39 -1.41 1.69", "H -0.25 -2.04 1.60", "H 1.02 1.95 0.88", "H -2.56 -0.12 -0.23", "H 0.47 3.72 -0.25", "H 0.62 -2.84 -0.19", "H -1.37 2.69 -0.70", "La 0.64 1.88 -2.58", "La 2.58 -1.82 -2.55", "La -1.17 -1.74 -2.52", "O -4.36 0.00 -0.76", "La -3.22 1.30 -2.59", "O 0.63 -3.15 -1.10", "H -3.23 -2.40 -0.20", "O 0.71 4.32 -0.96", "O -1.60 2.87 -1.62", "O -3.18 -2.79 -1.08", "O 2.62 0.23 -4.08", "O -1.02 0.74 -3.93", "O -3.25 -0.99 -3.32", "O 0.79 -2.46 -4.05", "H -5.02 0.44 -0.22", "O 4.35 -0.24 -1.42"]}, "run_times": ["the ground state of a slab in VASP, in PBEsol and then r²SCAN and then HSE06, with its answer to a field (114 atoms): 4,652 s on 16 vCPUs (AMD EPYC).", "a core hole of a slab in VASP, in PBEsol and then r²SCAN and then HSE06, 5 runs (114 atoms): 2,291 to 3,270 s each on 16 vCPUs (AMD EPYC, Intel Xeon)."]}